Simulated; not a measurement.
{"material": "amorphous Sc₀.₈Hf₀.₂O₀.₉₇N₀.₄₂ on 4H-SiC", "family": "amorphous insulators on GaN and silicon carbide", "design": {"channel": "4H-SiC", "host": "Sc", "guest": "Hf", "share": 0.2, "nitrogen": 0.3}, "what": "one periodic stack of amorphous Sc₀.₈Hf₀.₂O₀.₉₇N₀.₄₂ and 4H-SiC(0001), with two interfaces", "formula": "Hf9Sc36C120H24N22O51Si120", "method": "Quenched from the melt with the learned potential PET-MAD, and partly relaxed in r²SCAN with the channel's inner planes held. The barriers use this stack's line-up, HSE06 edges for the channel, and dielectric-dependent PBE0 edges for the vibrating glass. The channel is two mirrored halves, whose backs are capped with hydrogen and face each other across a gap.", "check_against_measurements": {"summary": "Barriers for holes were compared with 18 photoemission values from three groups, mostly of simple oxides on GaN. A change of insulator within one group's values was 0.63 eV off, against 1.03 eV for predicting no change, but among the metal oxides alone it was hardly better than predicting no change. Barriers for electrons failed the same check (1.6 eV off, no better than no change), and oxynitrides, the interface's own dipole and the other properties are unchecked.", "properties": {"barrier for holes": {"bar": "missed, with an error in a change of 0.63 eV, where 0.5 was allowed and predicting no change gives 1.03", "least_change_taken_as_resolved": "0.65 eV"}}, "failed": {"barrier for electrons": "an error in a change of 1.63 eV, against a bar of 0.50 and 1.60 for predicting no change"}}, "known_limit": "Against 12 measured cases on GaN and SiC, ten of this method's conduction edges were within about 0.8 eV, as often high as low. MgO's was about 3 eV too low, and that of an oxide of Al and Ti 1.5 eV too high. So a change in the barrier for electrons between insulators was no better than predicting none.", "caveats": ["By our own rule, a cell is partly crystallised if its cations' strongest Bragg peak is over half a perfect crystal's. Glassy ones have 0.15 to 0.4 of it, and some lie between.", "The hybrid's gaps of these glasses can miss those of real films by about 2 eV either way. Silica's is 9.9 eV against a measured 8.9 (Afanas'ev and Stesmans, 2000), and MgO's barriers on GaN are 2.3 eV for holes and 0.1 for electrons, against a measured 1.2 and 2.8 (Supardan and colleagues, 2019)."], "quench_ps": 13.8, "partly_crystallised": false, "strongest_bragg_peak_of_the_cations": 0.295, "barriers_ev": {"electrons": -0.148, "holes": 1.083}, "r2scan_gap_at_one_k_point_ev": 2.024, "largest_force_left_ev_angstrom": 0.117, "structure_from_learned_potential": {"lattice_angstrom": [[9.228, 5.328, 0.0], [-9.228, 5.328, 0.0], [0.0, 0.0, 44.128]], "sites_fractional": [["Si", 0.9969, 0.4993, 0.6204], ["Si", 0.1652, 0.8308, 0.6227], ["Si", 0.9986, 0.9967, 0.6204], ["Si", 0.1631, 0.3312, 0.6198], ["Si", 0.3324, 0.6658, 0.6214], ["Si", 0.3303, 0.1631, 0.6215], ["Si", 0.4975, 0.4959, 0.6213], ["Si", 0.6637, 0.8295, 0.6214], ["Si", 0.4949, 0.9963, 0.6217], ["Si", 0.6654, 0.3305, 0.623], ["Si", 0.832, 0.6628, 0.6211], ["Si", 0.8299, 0.164, 0.6212], ["C", 0.1659, 0.6652, 0.607], ["C", 0.331, 0.9975, 0.607], ["C", 0.1642, 0.1635, 0.6064], ["C", 0.3329, 0.4992, 0.6069], ["C", 0.4991, 0.8322, 0.6075], ["C", 0.4985, 0.3303, 0.6074], ["C", 0.6648, 0.664, 0.6074], ["C", 0.8311, 0.997, 0.6074], ["C", 0.6632, 0.1635, 0.6075], ["C", 0.8296, 0.497, 0.6069], ["C", 0.9976, 0.83, 0.6071], ["C", 0.9954, 0.3309, 0.6065], ["Si", 0.1667, 0.6667, 0.5642], ["Si", 0.333, 0.9997, 0.5643], ["Si", 0.1664, 0.1658, 0.5639], ["Si", 0.3335, 0.5, 0.5641], ["Si", 0.4998, 0.8333, 0.5642], ["Si", 0.4998, 0.3327, 0.5644], ["Si", 0.6664, 0.6662, 0.5642], ["Si", 0.8329, 0.9995, 0.5641], ["Si", 0.6658, 0.1663, 0.5644], ["Si", 0.8324, 0.4994, 0.5641], ["Si", 0.9998, 0.8327, 0.5642], ["Si", 0.9988, 0.3328, 0.5639], ["C", 0.1667, 0.5, 0.5498], ["C", 0.3333, 0.8333, 0.5498], ["C", 0.1667, 1.0, 0.5498], ["C", 0.3333, 0.3333, 0.5498], ["C", 0.5, 0.6667, 0.5498], ["C", 0.5, 0.1667, 0.5498], ["C", 0.6667, 0.5, 0.5498], ["C", 0.8333, 0.8333, 0.5498], ["C", 0.6667, 1.0, 0.5498], ["C", 0.8333, 0.3333, 0.5498], ["C", 0.0, 0.6667, 0.5498], ["C", 0.0, 0.1667, 0.5498], ["Si", 0.1667, 0.5, 0.5069], ["Si", 0.3333, 0.8333, 0.5069], ["Si", 0.1667, 1.0, 0.5069], ["Si", 0.3333, 0.3333, 0.5069], ["Si", 0.5, 0.6667, 0.5069], ["Si", 0.5, 0.1667, 0.5069], ["Si", 0.6667, 0.5, 0.5069], ["Si", 0.8333, 0.8333, 0.5069], ["Si", 0.6667, 1.0, 0.5069], ["Si", 0.8333, 0.3333, 0.5069], ["Si", 0.0, 0.6667, 0.5069], ["Si", 0.0, 0.1667, 0.5069], ["C", 0.1667, 0.6667, 0.4926], ["C", 0.3333, 0.0, 0.4926], ["C", 0.1667, 0.1667, 0.4926], ["C", 0.3333, 0.5, 0.4926], ["C", 0.5, 0.8333, 0.4926], ["C", 0.5, 0.3333, 0.4926], ["C", 0.6667, 0.6667, 0.4926], ["C", 0.8333, 0.0, 0.4926], ["C", 0.6667, 0.1667, 0.4926], ["C", 0.8333, 0.5, 0.4926], ["C", 0.0, 0.8333, 0.4926], ["C", 0.0, 0.3333, 0.4926], ["Si", 0.1667, 0.6667, 0.4498], ["Si", 0.3333, 0.0, 0.4498], ["Si", 0.1667, 0.1667, 0.4498], ["Si", 0.3333, 0.5, 0.4498], ["Si", 0.5, 0.8333, 0.4498], ["Si", 0.5, 0.3333, 0.4498], ["Si", 0.6667, 0.6667, 0.4498], ["Si", 0.8333, 0.0, 0.4498], ["Si", 0.6667, 0.1667, 0.4498], ["Si", 0.8333, 0.5, 0.4498], ["Si", 0.0, 0.8333, 0.4498], ["Si", 0.0, 0.3333, 0.4498], ["C", 1.0, 0.5, 0.4357], ["C", 0.1667, 0.8333, 0.4357], ["C", 0.0, 0.0, 0.4357], ["C", 0.1667, 0.3333, 0.4357], ["C", 0.3333, 0.6667, 0.4357], ["C", 0.3333, 0.1667, 0.4357], ["C", 0.5, 0.5, 0.4357], ["C", 0.6667, 0.8333, 0.4357], ["C", 0.5, 1.0, 0.4357], ["C", 0.6667, 0.3333, 0.4357], ["C", 0.8333, 0.6667, 0.4357], ["C", 0.8333, 0.1667, 0.4357], ["Si", 1.0, 0.5, 0.3928], ["Si", 0.1667, 0.8333, 0.3928], ["Si", 0.0, 0.0, 0.3928], ["Si", 0.1667, 0.3333, 0.3928], ["Si", 0.3333, 0.6667, 0.3928], ["Si", 0.3333, 0.1667, 0.3928], ["Si", 0.5, 0.5, 0.3928], ["Si", 0.6667, 0.8333, 0.3928], ["Si", 0.5, 1.0, 0.3928], ["Si", 0.6667, 0.3333, 0.3928], ["Si", 0.8333, 0.6667, 0.3928], ["Si", 0.8333, 0.1667, 0.3928], ["C", 0.1667, 0.6667, 0.3785], ["C", 0.3333, 0.0, 0.3785], ["C", 0.1667, 0.1667, 0.3785], ["C", 0.3333, 0.5, 0.3785], ["C", 0.5, 0.8333, 0.3785], ["C", 0.5, 0.3333, 0.3785], ["C", 0.6667, 0.6667, 0.3785], ["C", 0.8333, 0.0, 0.3785], ["C", 0.6667, 0.1667, 0.3785], ["C", 0.8333, 0.5, 0.3785], ["C", 0.0, 0.8333, 0.3785], ["C", 0.0, 0.3333, 0.3785], ["H", 0.1667, 0.6667, 0.3542], ["H", 0.3333, 0.0, 0.3542], ["H", 0.1667, 0.1667, 0.3542], ["H", 0.3333, 0.5, 0.3542], ["H", 0.5, 0.8333, 0.3542], ["H", 0.5, 0.3333, 0.3542], ["H", 0.6667, 0.6667, 0.3542], ["H", 0.8333, 0.0, 0.3542], ["H", 0.6667, 0.1667, 0.3542], ["H", 0.8333, 0.5, 0.3542], ["H", 0.0, 0.8333, 0.3542], ["H", 0.0, 0.3333, 0.3542], ["Si", 0.0017, 0.5064, 0.9989], ["Si", 0.1668, 0.8395, 0.9999], ["Si", 0.0019, 0.0072, 0.9991], ["Si", 0.166, 0.3385, 0.0001], ["Si", 0.3336, 0.6741, 0.0004], ["Si", 0.3324, 0.1733, 0.9985], ["Si", 0.5009, 0.5046, 0.0004], ["Si", 0.669, 0.8399, 0.9995], ["Si", 0.4995, 0.0055, 0.9995], ["Si", 0.6668, 0.3366, 0.0], ["Si", 0.8343, 0.6734, 0.9998], ["Si", 0.8361, 0.1727, 0.9984], ["C", 0.1673, 0.6729, 0.0141], ["C", 0.3331, 0.0058, 0.0136], ["C", 0.1671, 0.1719, 0.014], ["C", 0.3341, 0.5056, 0.0137], ["C", 0.5013, 0.8394, 0.0139], ["C", 0.5002, 0.3372, 0.0137], ["C", 0.6673, 0.6713, 0.014], ["C", 0.8351, 0.0047, 0.0135], ["C", 0.6669, 0.1703, 0.0137], ["C", 0.8333, 0.5045, 0.0135], ["C", 0.0007, 0.8391, 0.0137], ["C", 0.0011, 0.3396, 0.0142], ["Si", 0.1667, 0.6676, 0.057], ["Si", 0.3333, 0.0011, 0.0567], ["Si", 0.1665, 0.1673, 0.0568], ["Si", 0.3333, 0.5009, 0.0569], ["Si", 0.5004, 0.8347, 0.0569], ["Si", 0.4999, 0.3337, 0.0569], ["Si", 0.6669, 0.6674, 0.057], ["Si", 0.8339, 0.001, 0.0566], ["Si", 0.6668, 0.1672, 0.0567], ["Si", 0.8332, 0.5005, 0.0567], ["Si", 0.0001, 0.8344, 0.0569], ["Si", 0.0, 0.3343, 0.0568], ["C", 0.1667, 0.5, 0.0712], ["C", 0.3333, 0.8333, 0.0712], ["C", 0.1667, 1.0, 0.0712], ["C", 0.3333, 0.3333, 0.0712], ["C", 0.5, 0.6667, 0.0712], ["C", 0.5, 0.1667, 0.0712], ["C", 0.6667, 0.5, 0.0712], ["C", 0.8333, 0.8333, 0.0712], ["C", 0.6667, 1.0, 0.0712], ["C", 0.8333, 0.3333, 0.0712], ["C", 0.0, 0.6667, 0.0712], ["C", 0.0, 0.1667, 0.0712], ["Si", 0.1667, 0.5, 0.1141], ["Si", 0.3333, 0.8333, 0.1141], ["Si", 0.1667, 1.0, 0.1141], ["Si", 0.3333, 0.3333, 0.1141], ["Si", 0.5, 0.6667, 0.1141], ["Si", 0.5, 0.1667, 0.1141], ["Si", 0.6667, 0.5, 0.1141], ["Si", 0.8333, 0.8333, 0.1141], ["Si", 0.6667, 1.0, 0.1141], ["Si", 0.8333, 0.3333, 0.1141], ["Si", 0.0, 0.6667, 0.1141], ["Si", 0.0, 0.1667, 0.1141], ["C", 0.1667, 0.6667, 0.1284], ["C", 0.3333, 0.0, 0.1284], ["C", 0.1667, 0.1667, 0.1284], ["C", 0.3333, 0.5, 0.1284], ["C", 0.5, 0.8333, 0.1284], ["C", 0.5, 0.3333, 0.1284], ["C", 0.6667, 0.6667, 0.1284], ["C", 0.8333, 0.0, 0.1284], ["C", 0.6667, 0.1667, 0.1284], ["C", 0.8333, 0.5, 0.1284], ["C", 0.0, 0.8333, 0.1284], ["C", 0.0, 0.3333, 0.1284], ["Si", 0.1667, 0.6667, 0.1712], ["Si", 0.3333, 0.0, 0.1712], ["Si", 0.1667, 0.1667, 0.1712], ["Si", 0.3333, 0.5, 0.1712], ["Si", 0.5, 0.8333, 0.1712], ["Si", 0.5, 0.3333, 0.1712], ["Si", 0.6667, 0.6667, 0.1712], ["Si", 0.8333, 0.0, 0.1712], ["Si", 0.6667, 0.1667, 0.1712], ["Si", 0.8333, 0.5, 0.1712], ["Si", 0.0, 0.8333, 0.1712], ["Si", 0.0, 0.3333, 0.1712], ["C", 1.0, 0.5, 0.1853], ["C", 0.1667, 0.8333, 0.1853], ["C", 0.0, 0.0, 0.1853], ["C", 0.1667, 0.3333, 0.1853], ["C", 0.3333, 0.6667, 0.1853], ["C", 0.3333, 0.1667, 0.1853], ["C", 0.5, 0.5, 0.1853], ["C", 0.6667, 0.8333, 0.1853], ["C", 0.5, 1.0, 0.1853], ["C", 0.6667, 0.3333, 0.1853], ["C", 0.8333, 0.6667, 0.1853], ["C", 0.8333, 0.1667, 0.1853], ["Si", 1.0, 0.5, 0.2282], ["Si", 0.1667, 0.8333, 0.2282], ["Si", 0.0, 0.0, 0.2282], ["Si", 0.1667, 0.3333, 0.2282], ["Si", 0.3333, 0.6667, 0.2282], ["Si", 0.3333, 0.1667, 0.2282], ["Si", 0.5, 0.5, 0.2282], ["Si", 0.6667, 0.8333, 0.2282], ["Si", 0.5, 1.0, 0.2282], ["Si", 0.6667, 0.3333, 0.2282], ["Si", 0.8333, 0.6667, 0.2282], ["Si", 0.8333, 0.1667, 0.2282], ["C", 0.1667, 0.6667, 0.2425], ["C", 0.3333, 0.0, 0.2425], ["C", 0.1667, 0.1667, 0.2425], ["C", 0.3333, 0.5, 0.2425], ["C", 0.5, 0.8333, 0.2425], ["C", 0.5, 0.3333, 0.2425], ["C", 0.6667, 0.6667, 0.2425], ["C", 0.8333, 0.0, 0.2425], ["C", 0.6667, 0.1667, 0.2425], ["C", 0.8333, 0.5, 0.2425], ["C", 0.0, 0.8333, 0.2425], ["C", 0.0, 0.3333, 0.2425], ["H", 0.1667, 0.6667, 0.2668], ["H", 0.3333, 0.0, 0.2668], ["H", 0.1667, 0.1667, 0.2668], ["H", 0.3333, 0.5, 0.2668], ["H", 0.5, 0.8333, 0.2668], ["H", 0.5, 0.3333, 0.2668], ["H", 0.6667, 0.6667, 0.2668], ["H", 0.8333, 0.0, 0.2668], ["H", 0.6667, 0.1667, 0.2668], ["H", 0.8333, 0.5, 0.2668], ["H", 0.0, 0.8333, 0.2668], ["H", 0.0, 0.3333, 0.2668], ["O", 0.9943, 0.5027, 0.6574], ["N", 0.0086, 0.5213, 0.9603], ["Sc", 0.7203, 0.835, 0.7481], ["O", 0.4933, 0.0116, 0.9618], ["Sc", 0.1659, 0.1866, 0.9342], ["O", 0.444, 0.9128, 0.7865], ["O", 0.5452, 0.2224, 0.7823], ["Hf", 0.6696, 0.3519, 0.8267], ["O", 0.967, 0.3815, 0.7711], ["O", 0.3228, 0.5006, 0.8465], ["Sc", 0.3277, 0.0116, 0.9356], ["N", 0.6821, 0.0051, 0.7166], ["O", 0.9947, 0.4083, 0.7111], ["O", 0.5876, 0.5488, 0.7652], ["Sc", 0.2169, 0.3511, 0.8119], ["O", 0.1809, 0.5323, 0.9098], ["O", 0.5069, 0.8644, 0.8461], ["Sc", 0.1101, 0.556, 0.7455], ["N", 0.9864, 0.6886, 0.9059], ["Hf", 0.4936, 0.3244, 0.6876], ["Sc", 0.6272, 0.9595, 0.8094], ["O", 0.4813, 0.1657, 0.9071], ["N", 0.6191, 0.5138, 0.8431], ["Sc", 0.838, 0.5162, 0.9367], ["Sc", 0.878, 0.2226, 0.736], ["O", 0.8854, 0.815, 0.7735], ["Sc", 0.3249, 0.1786, 0.8754], ["O", 0.6658, 0.5129, 0.908], ["O", 0.6687, 0.4936, 0.7107], ["Sc", 0.851, 0.4712, 0.6932], ["O", 0.6401, 0.7968, 0.7917], ["O", 0.8404, 0.6824, 0.9622], ["O", 0.7234, 0.1819, 0.8314], ["N", 0.7847, 0.498, 0.7934], ["Sc", 0.6604, 0.4043, 0.7557], ["N", 0.84, 0.1792, 0.9605], ["O", 0.3373, 0.6832, 0.9626], ["Sc", 0.6755, 0.1511, 0.9358], ["O", 0.8288, 0.3411, 0.9123], ["N", 0.3252, 0.3054, 0.7796], ["Sc", 0.4396, 0.7708, 0.6995], ["O", 0.0012, 0.1382, 0.7161], ["O", 0.6617, 0.8313, 0.9624], ["N", 0.1891, 0.1437, 0.8376], ["Sc", 0.0059, 0.3466, 0.9361], ["O", 0.3705, 0.8844, 0.7223], ["Hf", 0.8465, 0.248, 0.8737], ["N", 0.3272, 0.1661, 0.6607], ["O", 0.2808, 0.5429, 0.7826], ["Sc", 0.001, 0.8133, 0.6861], ["O", 0.5535, 0.6873, 0.7214], ["Sc", 0.0613, 0.8178, 0.7538], ["Sc", 0.6793, 0.8824, 0.8754], ["Sc", 0.7073, 0.6456, 0.8018], ["O", 0.8318, 0.66, 0.6593], ["O", 0.1289, 0.6999, 0.7806], ["O", 0.3105, 0.8668, 0.8998], ["Sc", 0.8227, 0.9933, 0.6865], ["O", 0.8439, 0.8649, 0.8945], ["O", 0.5008, 0.5076, 0.9625], ["Hf", 0.3432, 0.1512, 0.8036], ["O", 0.6638, 0.339, 0.9616], ["N", 0.9508, 0.7682, 0.8396], ["O", 0.0129, 0.0118, 0.9613], ["Sc", 0.5024, 0.6778, 0.9411], ["N", 0.3162, 0.3158, 0.7168], ["O", 0.5087, 0.4971, 0.6591], ["N", 0.2791, 0.5824, 0.7203], ["N", 0.0135, 0.2294, 0.8951], ["Sc", 0.6509, 0.1465, 0.6854], ["O", 0.8308, 0.828, 0.7093], ["Sc", 0.3124, 0.724, 0.8054], ["O", 0.0321, 0.3477, 0.8359], ["Sc", 0.4773, 0.5174, 0.8746], ["O", 0.1773, 0.6837, 0.843], ["O", 0.356, 0.3436, 0.9027], ["O", 0.732, 0.0961, 0.7731], ["Sc", 0.9821, 0.6105, 0.8172], ["O", 0.1698, 0.8448, 0.9618], ["Hf", 0.8091, 0.6099, 0.872], ["O", 0.4876, 0.9896, 0.6598], ["Hf", 0.1641, 0.1852, 0.6833], ["O", 0.4596, 0.1566, 0.8443], ["Hf", 0.9002, 0.23, 0.8017], ["N", 0.0233, 0.1565, 0.783], ["O", 0.8154, 0.1482, 0.6587], ["Sc", 0.1612, 0.5076, 0.8667], ["N", 0.6682, 0.3272, 0.662], ["Sc", 0.006, 0.059, 0.8726], ["O", 0.7392, 0.2962, 0.7259], ["O", 0.1433, 0.9826, 0.7162], ["Hf", 0.3884, 0.5002, 0.7465], ["Sc", 0.1273, 0.8221, 0.8744], ["O", 0.9964, 0.9961, 0.6589], ["O", 0.5307, 0.6983, 0.8965], ["Sc", 0.5052, 0.3488, 0.9343], ["Sc", 0.3155, 0.9817, 0.6889], ["O", 0.3353, 0.667, 0.6588], ["Sc", 0.6665, 0.6574, 0.6866], ["N", 0.1577, 0.3305, 0.6579], ["N", 0.163, 0.8344, 0.6607], ["Sc", 0.5328, 0.0475, 0.7487], ["N", 0.3308, 0.1822, 0.9594], ["O", 0.4839, 0.1575, 0.712], ["N", 0.85, 0.4548, 0.8547], ["O", 0.8432, 0.0105, 0.8389], ["N", 0.6768, 0.0579, 0.8924], ["Sc", 0.173, 0.6806, 0.9343], ["Sc", 0.9533, 0.8477, 0.9301], ["Sc", 0.9999, 0.9709, 0.8086], ["O", 0.6632, 0.8225, 0.6594], ["O", 0.163, 0.3354, 0.9626], ["O", 0.9968, 0.6633, 0.7198], ["Sc", 0.4879, 0.0109, 0.8733], ["Hf", 0.1634, 0.1531, 0.7507], ["N", 0.1526, 0.0205, 0.9017], ["Sc", 0.1598, 0.494, 0.681], ["N", 0.1794, 0.0032, 0.7793]]}, "structure_after_r2scan": {"lattice_angstrom": [[9.228, 5.328, 0.0], [-9.228, 5.328, 0.0], [0.0, 0.0, 44.128]], "sites_fractional": [["Si", 0.9979, 0.4989, 0.6204], ["Si", 0.166, 0.8303, 0.6227], ["Si", 0.9994, 0.9961, 0.6204], ["Si", 0.1642, 0.3315, 0.6201], ["Si", 0.3338, 0.6656, 0.6214], ["Si", 0.3313, 0.1627, 0.6219], ["Si", 0.4989, 0.4956, 0.6216], ["Si", 0.6634, 0.8275, 0.6216], ["Si", 0.4955, 0.995, 0.6215], ["Si", 0.6667, 0.3296, 0.623], ["Si", 0.8326, 0.6623, 0.6212], ["Si", 0.8309, 0.1632, 0.6212], ["C", 0.1669, 0.6646, 0.6071], ["C", 0.3319, 0.9972, 0.6071], ["C", 0.165, 0.1633, 0.6067], ["C", 0.3342, 0.4989, 0.6071], ["C", 0.4999, 0.8314, 0.6074], ["C", 0.4994, 0.3301, 0.6077], ["C", 0.6656, 0.6631, 0.6075], ["C", 0.8314, 0.9959, 0.6076], ["C", 0.6641, 0.1625, 0.6075], ["C", 0.8308, 0.4969, 0.607], ["C", 0.9983, 0.8296, 0.6072], ["C", 0.9962, 0.3306, 0.6066], ["Si", 0.1669, 0.6666, 0.5643], ["Si", 0.3331, 0.9996, 0.5643], ["Si", 0.1665, 0.1658, 0.564], ["Si", 0.3337, 0.5, 0.5642], ["Si", 0.4999, 0.8331, 0.5642], ["Si", 0.4999, 0.3326, 0.5645], ["Si", 0.6665, 0.6659, 0.5642], ["Si", 0.8328, 0.9991, 0.5642], ["Si", 0.6659, 0.1661, 0.5644], ["Si", 0.8325, 0.4993, 0.5642], ["Si", 0.9998, 0.8325, 0.5642], ["Si", 0.9989, 0.3327, 0.564], ["C", 0.1667, 0.5, 0.5498], ["C", 0.3333, 0.8333, 0.5498], ["C", 0.1667, 1.0, 0.5498], ["C", 0.3333, 0.3333, 0.5498], ["C", 0.5, 0.6667, 0.5498], ["C", 0.5, 0.1667, 0.5498], ["C", 0.6667, 0.5, 0.5498], ["C", 0.8333, 0.8333, 0.5498], ["C", 0.6667, 1.0, 0.5498], ["C", 0.8333, 0.3333, 0.5498], ["C", 0.0, 0.6667, 0.5498], ["C", 0.0, 0.1667, 0.5498], ["Si", 0.1667, 0.5, 0.5069], ["Si", 0.3333, 0.8333, 0.5069], ["Si", 0.1667, 1.0, 0.5069], ["Si", 0.3333, 0.3333, 0.5069], ["Si", 0.5, 0.6667, 0.5069], ["Si", 0.5, 0.1667, 0.5069], ["Si", 0.6667, 0.5, 0.5069], ["Si", 0.8333, 0.8333, 0.5069], ["Si", 0.6667, 1.0, 0.5069], ["Si", 0.8333, 0.3333, 0.5069], ["Si", 0.0, 0.6667, 0.5069], ["Si", 0.0, 0.1667, 0.5069], ["C", 0.1667, 0.6667, 0.4926], ["C", 0.3333, 0.0, 0.4926], ["C", 0.1667, 0.1667, 0.4926], ["C", 0.3333, 0.5, 0.4926], ["C", 0.5, 0.8333, 0.4926], ["C", 0.5, 0.3333, 0.4926], ["C", 0.6667, 0.6667, 0.4926], ["C", 0.8333, 0.0, 0.4926], ["C", 0.6667, 0.1667, 0.4926], ["C", 0.8333, 0.5, 0.4926], ["C", 0.0, 0.8333, 0.4926], ["C", 0.0, 0.3333, 0.4926], ["Si", 0.1667, 0.6667, 0.4498], ["Si", 0.3333, 0.0, 0.4498], ["Si", 0.1667, 0.1667, 0.4498], ["Si", 0.3333, 0.5, 0.4498], ["Si", 0.5, 0.8333, 0.4498], ["Si", 0.5, 0.3333, 0.4498], ["Si", 0.6667, 0.6667, 0.4498], ["Si", 0.8333, 0.0, 0.4498], ["Si", 0.6667, 0.1667, 0.4498], ["Si", 0.8333, 0.5, 0.4498], ["Si", 0.0, 0.8333, 0.4498], ["Si", 0.0, 0.3333, 0.4498], ["C", 1.0, 0.5, 0.4357], ["C", 0.1667, 0.8333, 0.4357], ["C", 0.0, 0.0, 0.4357], ["C", 0.1667, 0.3333, 0.4357], ["C", 0.3333, 0.6667, 0.4357], ["C", 0.3333, 0.1667, 0.4357], ["C", 0.5, 0.5, 0.4357], ["C", 0.6667, 0.8333, 0.4357], ["C", 0.5, 1.0, 0.4357], ["C", 0.6667, 0.3333, 0.4357], ["C", 0.8333, 0.6667, 0.4357], ["C", 0.8333, 0.1667, 0.4357], ["Si", 1.0, 0.5, 0.3928], ["Si", 0.1667, 0.8333, 0.3928], ["Si", 0.0, 0.0, 0.3928], ["Si", 0.1667, 0.3333, 0.3928], ["Si", 0.3333, 0.6667, 0.3928], ["Si", 0.3333, 0.1667, 0.3928], ["Si", 0.5, 0.5, 0.3928], ["Si", 0.6667, 0.8333, 0.3928], ["Si", 0.5, 1.0, 0.3928], ["Si", 0.6667, 0.3333, 0.3928], ["Si", 0.8333, 0.6667, 0.3928], ["Si", 0.8333, 0.1667, 0.3928], ["C", 0.1667, 0.6667, 0.3785], ["C", 0.3333, 0.0, 0.3785], ["C", 0.1667, 0.1667, 0.3785], ["C", 0.3333, 0.5, 0.3785], ["C", 0.5, 0.8333, 0.3785], ["C", 0.5, 0.3333, 0.3785], ["C", 0.6667, 0.6667, 0.3785], ["C", 0.8333, 0.0, 0.3785], ["C", 0.6667, 0.1667, 0.3785], ["C", 0.8333, 0.5, 0.3785], ["C", 0.0, 0.8333, 0.3785], ["C", 0.0, 0.3333, 0.3785], ["H", 0.1667, 0.6667, 0.3542], ["H", 0.3333, 0.0, 0.3542], ["H", 0.1667, 0.1667, 0.3542], ["H", 0.3333, 0.5, 0.3542], ["H", 0.5, 0.8333, 0.3542], ["H", 0.5, 0.3333, 0.3542], ["H", 0.6667, 0.6667, 0.3542], ["H", 0.8333, 0.0, 0.3542], ["H", 0.6667, 0.1667, 0.3542], ["H", 0.8333, 0.5, 0.3542], ["H", 0.0, 0.8333, 0.3542], ["H", 0.0, 0.3333, 0.3542], ["Si", 0.0025, 0.5035, 0.999], ["Si", 0.1669, 0.8362, 0.9999], ["Si", 0.0018, 0.0037, 0.9992], ["Si", 0.1665, 0.3355, 0.0002], ["Si", 0.3344, 0.6716, 0.0006], ["Si", 0.3331, 0.1703, 0.9988], ["Si", 0.5012, 0.5021, 0.0004], ["Si", 0.6681, 0.8362, 0.9995], ["Si", 0.5003, 0.0026, 0.9998], ["Si", 0.6676, 0.3343, 0.0002], ["Si", 0.8345, 0.6706, 0.9997], ["Si", 0.8365, 0.1695, 0.9984], ["C", 0.1678, 0.6704, 0.0141], ["C", 0.3334, 0.0028, 0.0136], ["C", 0.1673, 0.1692, 0.014], ["C", 0.3344, 0.5031, 0.0137], ["C", 0.5017, 0.837, 0.0141], ["C", 0.501, 0.3353, 0.0137], ["C", 0.6676, 0.6688, 0.014], ["C", 0.835, 0.0016, 0.0134], ["C", 0.6676, 0.1683, 0.0138], ["C", 0.8339, 0.5024, 0.0134], ["C", 0.001, 0.8364, 0.0137], ["C", 0.0016, 0.3368, 0.0142], ["Si", 0.1667, 0.6672, 0.0569], ["Si", 0.3332, 0.0005, 0.0567], ["Si", 0.1665, 0.1668, 0.0568], ["Si", 0.3332, 0.5004, 0.0569], ["Si", 0.5004, 0.8342, 0.0569], ["Si", 0.5, 0.3334, 0.0569], ["Si", 0.667, 0.667, 0.0569], ["Si", 0.8337, 0.0003, 0.0565], ["Si", 0.6669, 0.1668, 0.0567], ["Si", 0.8334, 0.5001, 0.0567], ["Si", 0.0001, 0.8339, 0.0568], ["Si", 0.0001, 0.3338, 0.0567], ["C", 0.1667, 0.5, 0.0712], ["C", 0.3333, 0.8333, 0.0712], ["C", 0.1667, 1.0, 0.0712], ["C", 0.3333, 0.3333, 0.0712], ["C", 0.5, 0.6667, 0.0712], ["C", 0.5, 0.1667, 0.0712], ["C", 0.6667, 0.5, 0.0712], ["C", 0.8333, 0.8333, 0.0712], ["C", 0.6667, 1.0, 0.0712], ["C", 0.8333, 0.3333, 0.0712], ["C", 0.0, 0.6667, 0.0712], ["C", 0.0, 0.1667, 0.0712], ["Si", 0.1667, 0.5, 0.1141], ["Si", 0.3333, 0.8333, 0.1141], ["Si", 0.1667, 1.0, 0.1141], ["Si", 0.3333, 0.3333, 0.1141], ["Si", 0.5, 0.6667, 0.1141], ["Si", 0.5, 0.1667, 0.1141], ["Si", 0.6667, 0.5, 0.1141], ["Si", 0.8333, 0.8333, 0.1141], ["Si", 0.6667, 1.0, 0.1141], ["Si", 0.8333, 0.3333, 0.1141], ["Si", 0.0, 0.6667, 0.1141], ["Si", 0.0, 0.1667, 0.1141], ["C", 0.1667, 0.6667, 0.1284], ["C", 0.3333, 0.0, 0.1284], ["C", 0.1667, 0.1667, 0.1284], ["C", 0.3333, 0.5, 0.1284], ["C", 0.5, 0.8333, 0.1284], ["C", 0.5, 0.3333, 0.1284], ["C", 0.6667, 0.6667, 0.1284], ["C", 0.8333, 0.0, 0.1284], ["C", 0.6667, 0.1667, 0.1284], ["C", 0.8333, 0.5, 0.1284], ["C", 0.0, 0.8333, 0.1284], ["C", 0.0, 0.3333, 0.1284], ["Si", 0.1667, 0.6667, 0.1712], ["Si", 0.3333, 0.0, 0.1712], ["Si", 0.1667, 0.1667, 0.1712], ["Si", 0.3333, 0.5, 0.1712], ["Si", 0.5, 0.8333, 0.1712], ["Si", 0.5, 0.3333, 0.1712], ["Si", 0.6667, 0.6667, 0.1712], ["Si", 0.8333, 0.0, 0.1712], ["Si", 0.6667, 0.1667, 0.1712], ["Si", 0.8333, 0.5, 0.1712], ["Si", 0.0, 0.8333, 0.1712], ["Si", 0.0, 0.3333, 0.1712], ["C", 1.0, 0.5, 0.1853], ["C", 0.1667, 0.8333, 0.1853], ["C", 0.0, 0.0, 0.1853], ["C", 0.1667, 0.3333, 0.1853], ["C", 0.3333, 0.6667, 0.1853], ["C", 0.3333, 0.1667, 0.1853], ["C", 0.5, 0.5, 0.1853], ["C", 0.6667, 0.8333, 0.1853], ["C", 0.5, 1.0, 0.1853], ["C", 0.6667, 0.3333, 0.1853], ["C", 0.8333, 0.6667, 0.1853], ["C", 0.8333, 0.1667, 0.1853], ["Si", 1.0, 0.5, 0.2282], ["Si", 0.1667, 0.8333, 0.2282], ["Si", 0.0, 0.0, 0.2282], ["Si", 0.1667, 0.3333, 0.2282], ["Si", 0.3333, 0.6667, 0.2282], ["Si", 0.3333, 0.1667, 0.2282], ["Si", 0.5, 0.5, 0.2282], ["Si", 0.6667, 0.8333, 0.2282], ["Si", 0.5, 1.0, 0.2282], ["Si", 0.6667, 0.3333, 0.2282], ["Si", 0.8333, 0.6667, 0.2282], ["Si", 0.8333, 0.1667, 0.2282], ["C", 0.1667, 0.6667, 0.2425], ["C", 0.3333, 0.0, 0.2425], ["C", 0.1667, 0.1667, 0.2425], ["C", 0.3333, 0.5, 0.2425], ["C", 0.5, 0.8333, 0.2425], ["C", 0.5, 0.3333, 0.2425], ["C", 0.6667, 0.6667, 0.2425], ["C", 0.8333, 0.0, 0.2425], ["C", 0.6667, 0.1667, 0.2425], ["C", 0.8333, 0.5, 0.2425], ["C", 0.0, 0.8333, 0.2425], ["C", 0.0, 0.3333, 0.2425], ["H", 0.1667, 0.6667, 0.2668], ["H", 0.3333, 0.0, 0.2668], ["H", 0.1667, 0.1667, 0.2668], ["H", 0.3333, 0.5, 0.2668], ["H", 0.5, 0.8333, 0.2668], ["H", 0.5, 0.3333, 0.2668], ["H", 0.6667, 0.6667, 0.2668], ["H", 0.8333, 0.0, 0.2668], ["H", 0.6667, 0.1667, 0.2668], ["H", 0.8333, 0.5, 0.2668], ["H", 0.0, 0.8333, 0.2668], ["H", 0.0, 0.3333, 0.2668], ["O", 0.9965, 0.5024, 0.6575], ["N", 0.0094, 0.5145, 0.9602], ["Sc", 0.7283, 0.8522, 0.7483], ["O", 0.4956, 0.008, 0.9622], ["Sc", 0.1704, 0.1808, 0.9352], ["O", 0.4446, 0.9043, 0.7875], ["O", 0.5514, 0.2091, 0.7822], ["Hf", 0.6725, 0.3416, 0.8259], ["O", 0.9668, 0.3638, 0.77], ["O", 0.3272, 0.4847, 0.8469], ["Sc", 0.3299, 0.0046, 0.9361], ["N", 0.681, 0.9974, 0.7157], ["O", 0.9996, 0.404, 0.7108], ["O", 0.5848, 0.5253, 0.7656], ["Sc", 0.2216, 0.3345, 0.8124], ["O", 0.1879, 0.5277, 0.9102], ["O", 0.5117, 0.8536, 0.847], ["Sc", 0.1132, 0.5449, 0.7459], ["N", 0.9891, 0.6795, 0.9059], ["Hf", 0.4953, 0.3212, 0.6876], ["Sc", 0.628, 0.9456, 0.8098], ["O", 0.4852, 0.1575, 0.9078], ["N", 0.6255, 0.5052, 0.8425], ["Sc", 0.8396, 0.5099, 0.9368], ["Sc", 0.8812, 0.2165, 0.7347], ["O", 0.8861, 0.8091, 0.7737], ["Sc", 0.331, 0.169, 0.8762], ["O", 0.6683, 0.5036, 0.9076], ["O", 0.6721, 0.4887, 0.7107], ["Sc", 0.8535, 0.4662, 0.693], ["O", 0.6315, 0.7787, 0.7907], ["O", 0.841, 0.6764, 0.9621], ["O", 0.7284, 0.1699, 0.8301], ["N", 0.7905, 0.4861, 0.7927], ["Sc", 0.6625, 0.3908, 0.7552], ["N", 0.8415, 0.1756, 0.9605], ["O", 0.3386, 0.6794, 0.9629], ["Sc", 0.6764, 0.1455, 0.9357], ["O", 0.831, 0.3348, 0.912], ["N", 0.3297, 0.2878, 0.7804], ["Sc", 0.4485, 0.7698, 0.6996], ["O", 0.0029, 0.131, 0.716], ["O", 0.6577, 0.824, 0.9625], ["N", 0.1927, 0.1281, 0.838], ["Sc", 0.0075, 0.3407, 0.9359], ["O", 0.3758, 0.881, 0.7223], ["Hf", 0.8479, 0.2412, 0.8734], ["N", 0.3276, 0.1632, 0.6612], ["O", 0.28, 0.5273, 0.7825], ["Sc", 0.0024, 0.8089, 0.6866], ["O", 0.56, 0.6859, 0.7236], ["Sc", 0.0591, 0.8042, 0.7542], ["Sc", 0.685, 0.8737, 0.8755], ["Sc", 0.7082, 0.6357, 0.7999], ["O", 0.8327, 0.6598, 0.6595], ["O", 0.1311, 0.6871, 0.7807], ["O", 0.3117, 0.8581, 0.9005], ["Sc", 0.8244, 0.9881, 0.6851], ["O", 0.8522, 0.8612, 0.8944], ["O", 0.5008, 0.503, 0.9625], ["Hf", 0.3468, 0.1332, 0.8037], ["O", 0.6659, 0.3352, 0.9618], ["N", 0.9586, 0.7564, 0.8396], ["O", 0.0144, 0.0073, 0.9615], ["Sc", 0.5003, 0.6705, 0.9409], ["N", 0.3188, 0.3103, 0.7172], ["O", 0.5115, 0.4957, 0.6595], ["N", 0.2856, 0.58, 0.7205], ["N", 0.0198, 0.231, 0.8936], ["Sc", 0.6512, 0.1422, 0.6847], ["O", 0.833, 0.8276, 0.7095], ["Sc", 0.314, 0.7098, 0.8052], ["O", 0.0366, 0.3386, 0.8345], ["Sc", 0.484, 0.5078, 0.8749], ["O", 0.1818, 0.6689, 0.8432], ["O", 0.3596, 0.3346, 0.9027], ["O", 0.7395, 0.0667, 0.7719], ["Sc", 0.9861, 0.5965, 0.8174], ["O", 0.169, 0.8392, 0.9618], ["Hf", 0.8121, 0.5996, 0.8715], ["O", 0.4879, 0.9871, 0.6596], ["Hf", 0.1649, 0.1856, 0.6831], ["O", 0.4644, 0.1435, 0.8449], ["Hf", 0.9054, 0.2153, 0.801], ["N", 0.0323, 0.145, 0.7837], ["O", 0.8174, 0.1468, 0.6588], ["Sc", 0.1658, 0.4896, 0.8672], ["N", 0.6699, 0.3246, 0.6621], ["Sc", 0.0118, 0.0545, 0.8727], ["O", 0.7429, 0.288, 0.7252], ["O", 0.1444, 0.9717, 0.717], ["Hf", 0.3933, 0.4941, 0.7467], ["Sc", 0.1305, 0.8105, 0.8741], ["O", 0.9988, 0.9949, 0.6589], ["O", 0.5376, 0.6892, 0.8964], ["Sc", 0.508, 0.3439, 0.9348], ["Sc", 0.3175, 0.9778, 0.689], ["O", 0.3388, 0.668, 0.6588], ["Sc", 0.6689, 0.6538, 0.6879], ["N", 0.1593, 0.3315, 0.6582], ["N", 0.1645, 0.8333, 0.6609], ["Sc", 0.5338, 0.0371, 0.7487], ["N", 0.3333, 0.177, 0.9596], ["O", 0.4869, 0.1548, 0.7123], ["N", 0.8512, 0.4427, 0.8541], ["O", 0.8474, 0.9958, 0.8385], ["N", 0.6816, 0.0498, 0.8926], ["Sc", 0.1754, 0.6736, 0.9345], ["Sc", 0.9584, 0.8423, 0.9305], ["Sc", 0.0045, 0.9576, 0.8092], ["O", 0.662, 0.8174, 0.6597], ["O", 0.164, 0.3306, 0.9626], ["O", 0.9967, 0.6554, 0.7194], ["Sc", 0.4892, 0.9977, 0.874], ["Hf", 0.1694, 0.1411, 0.7509], ["N", 0.1569, 0.0143, 0.9026], ["Sc", 0.1645, 0.4977, 0.6807], ["N", 0.183, 0.9879, 0.7794]]}, "definitions": "The barrier for holes is the channel's valence edge less the insulator's, and that for electrons is the insulator's conduction edge less the channel's. By our own rule, the glass's valence edge passes over one filled level for every 20 anions, which in oxides usually puts it 0.2 to 0.7 eV under the highest, and with nitrogen can put it further. Its conduction edge passes over up to as many empty levels that are spread over fewer than ten atoms.", "run_times": ["r²SCAN and HSE06 on the channel's crystal (8 atoms): 8 s on 16 vCPUs (Intel Xeon).", "melt, quench and vibrations of the glass with PET-MAD, 6 runs (108 atoms): 2,408 to 2,634 s each on 4 vCPUs (AMD EPYC).", "r²SCAN relaxation of the glass in the DFT code, 6 runs (108 atoms): 141 to 723 s each on 16 vCPUs (AMD EPYC, Intel Xeon).", "levels of the glass in the DFT code, once with HSE06 and twice with dielectric-dependent PBE0, 6 runs (108 atoms): 315 to 1,422 s each on 16 vCPUs (AMD EPYC, Intel Xeon).", "melt and quench of the insulator on the channel with PET-MAD, 10 runs (286 atoms): 1,500 to 2,604 s each on 16 vCPUs (AMD EPYC).", "r²SCAN relaxation of the stack in the DFT code, 10 runs (382 atoms): 247 to 513 s each on 16 vCPUs (AMD EPYC, Intel Xeon)."]}